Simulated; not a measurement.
{"formula": "K3NaZr2O6", "space_group": "C2/m", "property": "relaxed structure and formation energy", "method": {"name": "r²SCAN", "program": "dft", "known_error": "On oxides and halides in our tests, it missed measured formation enthalpies by 0.07 eV per atom and volumes by 1% on average. Its competing phases and elements may have used any of our builds. Put on one zero, their energies agreed within 0.13 meV per atom in nine of ten, but about one magnetic run in fifty ended in another state."}, "notes": ["A learned potential took the relaxation's first steps, and DFT finished it. No distortion of lower symmetry was looked for, except any that an order of spins or orbitals brings, so the crystal may be unstable against one.", "The hull is built from a list of measured and predicted phases of these elements, in the same method. Most of those were relaxed by a learned potential and then loosely by DFT, which in a few left the potential's cell as it was.", "In our tests the cohesive energies of 22 transition metals missed by 0.4 eV per atom on average, and a compound carries its elements' errors in proportion.", "A label such as K1 counts that element's sites, in the structure's order.", "The formation energy is relative to bcc K, bcc Na, ω-Zr (lower in r²SCAN than its usual form) and O₂ molecules.", "Our list of phases has no other structure of this formula, so none was compared.", "The gap in r²SCAN is typically 20 to 30% too narrow, by our tests."], "values": {"formation_energy_eV_per_atom": -2.746, "energy_above_hull_meV_per_atom": 0, "cohesive_energy_eV_per_atom": 5.42, "band_gap_eV": 4.81, "gap_is_direct": true, "least_direct_gap_eV": 4.81, "density_g_per_cm3": 3.98, "volume_Å3_per_atom": 14.56, "magnetic_order": "none", "dimensions_of_bonding": 3, "is_polar": false, "nearest_neighbours_Å": {"Zr–O": 2.13, "Na–O": 2.41, "K–O": 2.57}, "neighbours": {"K1": "6 O (2 at 2.57 and 4 at 2.81 Å)", "K2": "6 O (2 at 2.60, 2 at 2.75 and 2 at 2.81 Å)", "Na": "6 O (2 at 2.41 and 4 at 2.44 Å) [NaO₆ octahedron, angles 80 to 100°]", "Zr": "6 O (2 at 2.13 and 4 at 2.14 Å) [ZrO₆ octahedron, angles 78 to 95°]", "O1": "2 Zr at 2.13 Å (102° apart), 1 Na at 2.41 Å and 3 K (1 at 2.57 and 2 at 2.75 Å)", "O2": "2 Zr at 2.14 Å (101° apart), 1 Na at 2.44 Å and 3 K (1 at 2.60 and 2 at 2.81 Å)"}, "shortest_distances_of_other_pairs_Å": {"K–K": 3.1, "Zr–Zr": 3.3, "Na–Zr": 3.3, "K–Na": 3.57, "K–Zr": 3.62}, "lowest_mixture_of_other_formulas": [{"formula": "K2ZrO3", "space_group": "P6_3/mcm", "share_of_atoms": 0.75, "formation_energy_eV_per_atom": -2.694, "structure_is_by_analogy": true}, {"formula": "Na2ZrO3", "space_group": "C2/c", "share_of_atoms": 0.25, "formation_energy_eV_per_atom": -2.808, "structure_is_from": "the Materials Project"}], "energy_above_that_mixture_meV_per_atom": -24}, "structure": {"cell": {"a": 5.728, "b": 9.922, "c": 6.437, "beta": 107.2}, "sites": [["K", "2a", 0, 0, 0], ["K", "4g", 0, 0.3438, 0], ["Na", "2d", 0, 0.5, 0.5], ["Zr", "4h", 0, 0.1671, 0.5], ["O", "4i", 0.1884, 0, 0.6836], ["O", "8j", 0.2495, 0.1879, 0.3126]], "relaxed_in": "r²SCAN", "before_relaxation": {"source": "a calculated one from the Open Quantum Materials Database", "space_group": "C2/m", "cell": {"a": 5.732, "b": 9.93, "c": 6.393, "beta": 107.32}, "sites": [["K", "2a", 0, 0, 0], ["K", "4g", 0, 0.3441, 0], ["Na", "2d", 0, 0.5, 0.5], ["Zr", "4h", 0, 0.1671, 0.5], ["O", "4i", 0.1926, 0, 0.6863], ["O", "8j", 0.2499, 0.1863, 0.3094]]}}, "notes_on_the_results": {"notes": ["Through its 6 O, Na shares edges with 6 Zr. Through its 6 O, Zr shares edges with 3 Na and 3 Zr. That count leaves out K.", "The K₂ZrO₃ in the mixture lies 5 meV per atom below a measured form, which is in space group Pnma (COD 1527399).", "The relaxed crystal is itself among the listed phases, one from OQMD.", "No moments survive from a start with parallel spins.", "The band gap is direct, at the zone-boundary point k = (0, 1, 0). The conduction bands are as low at the zone-boundary point k = (0.5, 0.5, −0.5), to within 0.01 eV. Here k is in the reciprocal axes of the conventional cell."]}, "run_times": {"relaxation_and_ground_state": ["The learned potential PET-MAD, first guess at the structure, which DFT may not use (12 atoms): 12 s on 4 vCPUs (Intel Xeon).", "r²SCAN single point, 2 runs (12 atoms): 13 s (63 k-points, spin-polarised) and 40 s (245 k-points) on 4 vCPUs (Intel Xeon).", "r²SCAN relaxation (12 atoms, 63 k-points, 5 steps): 17 s on 4 vCPUs (Intel Xeon).", "r²SCAN single point with band energies (12 atoms, 4×4×4 k-mesh, bands at 120 k-points): 8 s on 16 vCPUs (Intel Xeon).", "r²SCAN single point with band energies, 2 runs (12 atoms, 4×4×4 k-mesh): 7 s (bands at 36 k-points) and 15 s (bands at 59 k-points) on 4 vCPUs (Intel Xeon).", "Together these used 9.1 vCPU-minutes."]}}